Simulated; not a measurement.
{"formula": "SrAg2F6", "space_group": "Cmcm", "property": "refractive index and optical absorption", "method": {"name": "r²SCAN by independent particles, moved to HSE06's gap, without excitons, local fields, phonons or spin–orbit coupling", "program": "dft", "known_error": "We have no test on magnets, and in our tests on 54 other crystals with direct gaps over 1.2 eV, it missed the refractive index measured below the gap by 3% on average."}, "notes": ["The onsets share the error of HSE06's gap. We have no test on such magnets, and in our tests on 44 magnetic insulators of 3d metals HSE06 missed the measured gap by 0.7 eV on average.", "The remaining notes are on the crystal's structure and ground state.", "r²SCAN can choose the wrong magnetic order, or give one to a crystal that really has none."], "caution": "Some of these results are doubtful; see the notes after them.", "structure": {"cell": {"a": 11.743, "b": 8.568, "c": 5.717}, "sites": [["Ag", "8g", 0.2359, 0.1071, 0.25], ["Sr", "4c", 0, 0.7993, 0.25], ["F", "8e", 0.1191, 0, 0], ["F", "16h", 0.1447, 0.3242, 0.5057]], "relaxed_in": "r²SCAN", "starting_structure": "a calculated one from the Alexandria database"}, "values": {"refractive_index_at_long_wavelengths": 1.65, "electronic_permittivity": 2.72, "refractive_index_at_589_nm": 1.71, "refractive_index_at_589_nm_by_polarisation": {"along a": 1.72, "along b": 1.59, "along c": 1.8}, "birefringence_at_long_wavelengths": 0.165, "birefringence_at_589_nm": 0.208, "abbe_number": 11, "onset_of_direct_absorption_at_1_per_μm_eV": 3.05, "onset_above_band_gap_eV": 0.1, "onset_of_direct_absorption_at_10_per_μm_eV": 3.1, "direct_absorption_at_589_nm_per_μm": 0, "efficiency_of_an_ideal_solar_cell_0.5_μm_thick_by_direct_absorption_percent": 3.2}, "ground_state": {"method": "r²SCAN", "program": "dft", "energy_above_hull_meV_per_atom": 102, "magnetic_order": "antiferromagnetic"}, "notes_on_the_results": {"notes": ["Every transition is moved up by 1.74 eV, which makes the least direct gap 2.98 eV, as in HSE06. The band gap in HSE06 is 2.95 eV, and without phonons nothing is absorbed between the two.", "The transition across r²SCAN's least direct gap is forbidden or nearly so: its Kane energy 2|p|²/m is under 0.01 eV. The first transition at that point whose mean Kane energy is 1 eV or more lies 2.77 eV higher.", "The polarisations' onsets lie close together: their spread, from where one reaches 1 per μm to where all do, is 0.02 eV.", "Up to 10 eV, the mean ε₂, smoothed by 0.1 eV, has peaks of 1.6 at 3.1 eV, 0.92 at 3.6 eV, 1.1 at 5.1 eV and 4.1 at 5.8 eV.", "Sunlight (AM1.5G) offers 2.1 mA/cm² above the band gap of 2.95 eV, of which a film 500 nm thick on a mirror, with no reflection at its front, absorbs 1.3. With only the radiative loss of a perfect absorber with that gap, a film's efficiency would be 3.2%. That is as uncertain as the absorption near the edge.", "The shift exceeds the gap that it corrects, so the strength of the absorption near the edge is uncertain. Where that absorption is strong, the index is uncertain too, even at long wavelengths. In a magnet one shift for all transitions is crude, and those within an ion's own shell, which colour many such crystals, are missing. Its magnetic order, with its orbitals, has less symmetry than the given structure, and so adds to any difference between polarisations. Domains, or warmth, would average that part out.", "The order of its spins splits polarisations that the given structure makes alike, so the spread of the onsets is unsure, and the birefringence may owe something to that order.", "The remaining notes are on the crystal's structure and ground state.", "The crystal's relaxation began in space group C2/c with 18 atoms in the primitive cell, and ended within 0.03 Å of the higher symmetry of space group Cmcm.", "Without a U, the gap in r²SCAN of a compound with moments on an open d shell can be several times too narrow."]}, "run_times": {"this_property": ["HSE06 single point with band energies (36 atoms, 12 k-points, bands at 7 k-points, spin-polarised): 2.4 min on 32 vCPUs (Intel Xeon).", "r²SCAN single point with independent-particle optics (36 atoms, 96 k-points, 48-point k-mesh for the optics, 318 bands, k·p interpolation between the k-points, spin-polarised): 5.8 min on 16 vCPUs (Intel Xeon).", "r²SCAN single point with independent-particle optics (36 atoms, 96 k-points, 1 k-point for the optics, 68 empty bands, spin-polarised): 2.3 min on 16 vCPUs (AMD EPYC).", "Together these used 3.4 vCPU-hours."]}}